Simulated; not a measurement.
{"formula": "La3NiAl2O9", "space_group": "P321", "property": "relaxed structure and formation energy", "method": {"name": "r²SCAN+U (U = 2.4 eV on Ni)", "program": "dft", "known_error": "On oxides and halides with a U in our tests, it missed measured formation enthalpies by 0.03 eV per atom and volumes by 1% on average. Its competing phases and elements may have used one too. Put on one zero, their energies agreed within 0.13 meV per atom in nine of ten, but about one magnetic run in fifty ended in another state."}, "notes": ["A learned potential took the relaxation's first steps, and DFT finished it. No distortion of lower symmetry was looked for, except any that an order of spins or orbitals brings, so the crystal may be unstable against one.", "The hull is built from a list of measured and predicted phases of these elements, in the same method. Most of those were relaxed by a learned potential and then loosely by DFT, which in a few left the potential's cell as it was.", "The energies of the metals with a U, and of O₂, F₂ and Cl₂, each have a shift that is fitted to measured formation enthalpies.", "A label such as La1 counts that element's sites, in the structure's order.", "The formation energy is relative to double hcp La, Ni's fitted energy, fcc Al and O₂'s fitted energy.", "Our list of phases has no other structure of this formula, so none was compared.", "r²SCAN+U can choose the wrong magnetic order, or give one to a crystal that really has none."], "caution": "Some of these results are doubtful; see the notes after them.", "structure": {"cell": {"a": 5.401, "c": 13.138}, "sites": [["La", "1a", 0, 0, 0], ["La", "1b", 0, 0, 0.5], ["La", "2d", "1/3", "2/3", 0.166], ["La", "2d", "1/3", "2/3", 0.6673], ["Ni", "2d", "1/3", "2/3", 0.9143], ["Al", "2c", 0, 0, 0.2532], ["Al", "2d", "1/3", "2/3", 0.4174], ["O", "3e", 0.4576, 0, 0], ["O", "3f", 0.5346, 0, 0.5], ["O", "6g", 0.1209, 0.7938, 0.8308], ["O", "6g", 0.1311, 0.3332, 0.3344]], "relaxed_in": "r²SCAN+U (U = 2.4 eV on Ni)", "before_relaxation": {"source": "a calculated one from the Open Quantum Materials Database", "space_group": "P321", "cell": {"a": 5.388, "c": 13.11}, "sites": [["La", "1a", 0, 0, 0], ["La", "1b", 0, 0, 0.5], ["La", "2d", "1/3", "2/3", 0.1651], ["La", "2d", "1/3", "2/3", 0.6677], ["Ni", "2d", "1/3", "2/3", 0.9143], ["Al", "2c", 0, 0, 0.2533], ["Al", "2d", "1/3", "2/3", 0.4175], ["O", "3e", 0.456, 0, 0], ["O", "3f", 0.5373, 0, 0.5], ["O", "6g", 0.1193, 0.792, 0.8308], ["O", "6g", 0.1289, 0.3334, 0.3344]]}}, "values": {"formation_energy_eV_per_atom": -3.286, "energy_above_hull_meV_per_atom": 11, "band_gap_eV": 0.0, "states_at_fermi_level_per_eV_per_atom": 0.018, "unenhanced_sommerfeld_coefficient_mJ_per_K2_per_mol_of_atoms": 0.04, "density_g_per_cm3": 6.74, "volume_Å3_per_atom": 11.07, "magnetic_order": "ferromagnetic", "kind_of_order_is_decided_in_this_method": false, "net_moment_μB_per_formula_unit": 1.0, "dimensions_of_bonding": 3, "is_polar": false, "nearest_neighbours_Å": {"Al–O": 1.9, "Ni–O": 1.94, "La–O": 2.47}, "neighbours": {"La1, La2, La3 and La4": "12 O at 2.47 to 2.93 Å [LaO₁₂ cuboctahedron]", "Ni": "6 O at 1.94 Å [NiO₆ octahedron]", "Al1 and Al2": "6 O at 1.90 to 1.91 Å [AlO₆ octahedron]", "O1": "2 Ni at 1.94 Å (166° apart) and 4 La (1 at 2.47, 2 at 2.69 and 1 at 2.93 Å)", "O2 and O4": "2 Al at 1.90 to 1.91 Å (168 to 169° apart) and 4 La at 2.51 to 2.89 Å", "O3": "1 Al at 1.90 Å, 1 Ni at 1.94 Å (Al–O–Ni 166°) and 4 La at 2.47 to 2.93 Å"}, "shortest_distances_of_other_pairs_Å": {"La–Al": 3.24, "La–Ni": 3.25, "Al–Al": 3.79, "La–La": 3.81, "Ni–Al": 3.82, "Ni–Ni": 3.85}, "lowest_mixture_of_other_formulas": [{"formula": "LaAlO3", "space_group": "R-3c", "share_of_atoms": 0.667, "formation_energy_eV_per_atom": -3.706, "structure_is_from": "the Materials Project"}, {"formula": "LaNiO3", "space_group": "R-3c", "share_of_atoms": 0.333, "formation_energy_eV_per_atom": -2.478, "structure_is_from": "the Materials Project"}], "energy_above_that_mixture_meV_per_atom": 11}, "notes_on_the_results": {"notes": ["The states at the Fermi level are averaged over about 0.1 eV. The mesh of k-points doesn't resolve so few, so they and the Sommerfeld coefficient are only rough.", "Through its 12 O, each La shares faces with 6 La, 0 to 6 Ni and 2 to 8 Al, and corners with 12 La. Through its 6 O, Ni shares faces with 8 La, and corners with 3 Ni (Ni–O–Ni 166°) and 3 Al. Through its 6 O, Al1 shares faces with 8 La, and corners with 3 Ni and 3 Al (Al–O–Al 168°). Through its 6 O, Al2 shares faces with 8 La, and corners with 6 Al (Al–O–Al 168 to 169°).", "The magnetic order is undecided, since the lowest states are too close to rank with confidence.", "The Ni ions lie on a symmetry axis and, by a rough count from the net moment, may have their d level partly filled, and no run started from a Jahn–Teller distortion that alternates from ion to ion. So r²SCAN+U could have missed a gap that needs such a distortion, or an order of the orbitals or charges.", "Occupations of the d shells' natural orbitals, out of 1 for each spin, with U = 2.4 eV on Ni: Ni, majority 1.00 × 3, 0.84 × 2 and minority 1.00 × 2, 0.99, 0.25 × 2.", "The electrons with a U may settle in several states, and this is the lowest that a search found in this cell.", "Any gap is under 0.05 eV, as the valence and conduction bands touch or nearly do.", "The crystal comes out as a metal with its U, which suits insulators: a U favours moments, and an order of charges or orbitals that would open a gap can be missed."]}, "run_times": {"relaxation_and_ground_state": ["The learned potential PET-OMat, first guess at the structure, which DFT may not use (30 atoms): 19 s on 4 vCPUs (AMD EPYC).", "r²SCAN+U single point, 18 runs (30 atoms): from 19 s (72 k-points, light settings) to 2.5 min (36 k-points, spin-polarised) on 4 vCPUs (AMD EPYC), summing to 18 min.", "r²SCAN+U single point, 11 runs (spin-polarised): from 19 s (30 atoms, 72 k-points, light settings) to 5.5 min (120 atoms, 48 k-points, light settings) on 16 vCPUs (AMD EPYC), summing to 14 min.", "r²SCAN+U search for the lowest filling of the orbitals, 3 runs (30 atoms, 9 k-points, spin-polarised, light settings): 34 to 43 s each on 4 vCPUs (AMD EPYC), summing to 2.0 min.", "r²SCAN+U relaxation (30 atoms, 144 k-points, spin-polarised, 7 steps): 51 s on 16 vCPUs (AMD EPYC).", "r²SCAN+U single point, 2 runs (spin-polarised, light settings): 31 s (30 atoms, 72 k-points) and 47 s (60 atoms, 36 k-points) on 16 vCPUs (AMD EPYC).", "r²SCAN+U single point (30 atoms, 36 k-points, spin-polarised, light settings): 97 s on 4 vCPUs (AMD EPYC).", "r²SCAN+U single point with band energies, 3 runs (30 atoms, 324 k-points, spin-polarised): from 59 s (bands at 6 k-points) to 89 s (bands at 69 k-points) on 16 vCPUs (AMD EPYC), summing to 3.5 min.", "Together these used 6.8 vCPU-hours."]}}